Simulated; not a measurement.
{"formula": "C26H31N3O6", "space_group": "P1", "property": "relaxed structure and formation energy", "method": {"name": "r²SCAN+rVV10", "program": "dft", "known_error": "On molecular and organic crystals with hydrogen in our tests, none with a Hubbard U, it put 14 formation energies 0.1 eV per atom below their measured enthalpies, and made volumes 5% too small, on average. Its competing phases and elements may have used any of our builds. Put on one zero, their energies agreed within 0.13 meV per atom in nine of ten, but about one magnetic run in fifty ended in another state."}, "notes": ["The hull is built from a list of measured and predicted phases of these elements, in the same method. Most of those were relaxed by a learned potential and then loosely by DFT, which in a few left the potential's cell as it was.", "The formation energy leaves out zero-point energy, which matters with so much hydrogen, and in our tests those of compounds rich in N–H bonds lay 0.06 to 0.19 eV per atom below their measured enthalpies.", "The cohesive energy is relative to free atoms, and not to free molecules.", "An organic compound can lie far above the hull and still keep, since its bonds change only over high barriers.", "The groups are judged by their atoms' distances, and leave out bonds to metals.", "A label such as C1 counts that element's sites, in the structure's order.", "The formation energy is relative to graphite, H₂ molecules, O₂ molecules and N₂ molecules.", "Our list of phases has no other structure of this formula, so none was compared.", "In a crystal of molecules, the gap in r²SCAN+rVV10 was typically 35 to 45% narrower than by G₀W₀ in our tests."], "caution": "Some of these results are doubtful; see the notes after them.", "values": {"formation_energy_eV_per_atom": -0.233, "energy_above_hull_meV_per_atom": 176, "cohesive_energy_eV_per_atom": 4.84, "band_gap_eV": 3.04, "gap_is_direct": false, "least_direct_gap_eV": 3.1, "density_g_per_cm3": 1.35, "volume_Å3_per_atom": 8.96, "magnetic_order": "none", "covalent_groups_of_non_metals_per_formula_unit": {"C26H31N3O6": 1}, "dimensions_of_bonding": 0, "is_polar": true, "nearest_neighbours_Å": {"H–N": 1.01, "C–H": 1.08, "C–O": 1.21, "N–N": 1.36, "C–N": 1.37, "C–C": 1.39}, "neighbours": {"C1": "1 O at 1.23 Å, 1 N at 1.37 Å and 1 C at 1.50 Å", "C2, C4, C6, C7, C8, C12, C13, C14 and C19": "1 H at 1.08 Å and 2 C at 1.39 to 1.40 Å (C–C–C 117 to 122°)", "C3 and C17": "3 C at 1.39 to 1.53 Å", "C5 and C23": "2 O at 1.21 to 1.34 Å and 1 N at 1.37 to 1.39 Å", "C9, C10, C15, C16, C22, C25 and C26": "3 H at 1.09 Å and 1 C at 1.50 to 1.52 Å", "C11 and C21": "1 O at 1.48 to 1.49 Å and 3 C at 1.52 Å", "C18": "1 O at 1.21 Å and 2 C at 1.45 and 1.57 Å", "C20": "2 C at 1.39 and 1.40 Å and 1 N at 1.40 Å", "C24": "2 N at 1.45 and 1.50 Å and 2 C at 1.53 and 1.57 Å", "H1, H2, H3, H4, H5, H7, H8, H9, H10, H11, H12, H13, H14, H15, H16, H17, H18, H19, H20, H21, H22, H23, H24, H25, H26, H27, H28, H29, H30 and H31": "1 C at 1.08 to 1.09 Å", "H6": "1 N at 1.01 Å, facing 1 O at 2.22 Å (N–H···O 116°)", "O1, O2, O4 and O5": "1 C at 1.21 to 1.23 Å", "O3": "2 C at 1.34 and 1.48 Å (121° apart)", "O6": "2 C at 1.32 and 1.49 Å (121° apart)", "N1": "1 H at 1.01 Å, 1 N at 1.36 Å and 1 C at 1.37 Å (N–N–C 121°)", "N2": "3 C (1 at 1.37, 1 at 1.40 and 1 at 1.50 Å)", "N3": "1 N at 1.36 Å and 2 C at 1.39 and 1.45 Å"}, "lowest_mixture_of_other_formulas": [{"formula": "C", "share_of_atoms": 0.356}, {"formula": "NH3·H2O", "space_group": "Pbca", "share_of_atoms": 0.318, "formation_energy_eV_per_atom": -0.675}, {"formula": "CH4", "space_group": "I-43m", "share_of_atoms": 0.189, "formation_energy_eV_per_atom": -0.258, "structure_is_from": "the Materials Project"}, {"formula": "H2O", "space_group": "R-3", "share_of_atoms": 0.136, "formation_energy_eV_per_atom": -1.067, "structure_is_from": "the Materials Project"}], "energy_above_that_mixture_meV_per_atom": 176}, "structure": {"cell": {"a": 8.76, "b": 9.146, "c": 9.341, "alpha": 109.93, "beta": 109.77, "gamma": 106.42}, "sites": [["C", "1a", 0, 0, 0], ["C", "1a", -0.0091, 0.1745, 0.5763], ["C", "1a", 0.0181, 0.1161, 0.6983], ["C", "1a", 0.1011, 0.1815, 0.4985], ["C", "1a", 0.1524, 0.5284, 0.959], ["C", "1a", 0.1601, 0.0717, 0.7453], ["C", "1a", 0.24, 0.1333, 0.5432], ["C", "1a", 0.2714, 0.081, 0.6692], ["C", "1a", 0.3411, 0.8982, 0.0251], ["C", "1a", 0.4082, 0.6753, 0.8468], ["C", "1a", 0.4204, 0.7704, 0.0218], ["C", "1a", 0.401, 0.5356, 0.4332], ["C", "1a", 0.4421, 0.7032, 0.4582], ["C", "1a", 0.5324, 0.5034, 0.5348], ["C", "1a", 0.6133, 0.8645, 0.1704], ["C", "1a", 0.6216, 0.4305, 0.1186], ["C", "1a", 0.6119, 0.8365, 0.5911], ["C", "1a", 0.6922, 0.0195, 0.639], ["C", "1a", 0.7018, 0.6359, 0.6696], ["C", "1a", 0.7368, 0.8054, 0.7021], ["C", "1a", 0.8134, 0.4693, 0.237], ["C", "1a", 0.8184, 0.3684, 0.3364], ["C", "1a", 0.8389, 0.2736, 1.0011], ["C", "1a", 0.8949, 0.0999, 0.7809], ["C", "1a", 0.9305, 0.6628, 0.3615], ["C", "1a", 0.9519, 0.8633, 0.0528], ["H", "1a", 0.0045, 0.771, 0.0113], ["H", "1a", 0.016, 0.9295, 0.1939], ["H", "1a", 0.0691, 0.6892, 0.4421], ["H", "1a", 0.0775, 0.2228, 0.4005], ["H", "1a", 0.1849, 0.0304, 0.8427], ["H", "1a", 0.2169, 0.3836, 0.0802], ["H", "1a", 0.2051, 0.8351, 0.9155], ["H", "1a", 0.2677, 0.605, 0.7429], ["H", "1a", 0.3234, 0.1347, 0.48], ["H", "1a", 0.2698, 0.4278, 0.3333], ["H", "1a", 0.3373, 0.9558, 0.1464], ["H", "1a", 0.3824, 0.0476, 0.7083], ["H", "1a", 0.3468, 0.7314, 0.376], ["H", "1a", 0.429, 1.0029, 0.0165], ["H", "1a", 0.4639, 0.5824, 0.8454], ["H", "1a", 0.4855, 0.77, 0.8206], ["H", "1a", 0.5026, 0.3707, 0.5082], ["H", "1a", 0.5313, 0.2916, 0.0422], ["H", "1a", 0.569, 0.4937, 0.1985], ["H", "1a", 0.616, 0.9332, 0.293], ["H", "1a", 0.622, 0.483, 0.0297], ["H", "1a", 0.6693, 0.7737, 0.1792], ["H", "1a", 0.6984, 0.9594, 0.15], ["H", "1a", 0.7465, 0.2285, 0.2492], ["H", "1a", 0.754, 0.4014, 0.4161], ["H", "1a", 0.8005, 0.6047, 0.7429], ["H", "1a", 0.8059, 0.7895, -0.0033], ["H", "1a", 0.8751, 0.7081, 0.4467], ["H", "1a", 0.884, 0.2136, 0.5426], ["H", "1a", 0.9349, 0.7368, 0.2916], ["H", "1a", 0.9588, 0.4052, 0.4235], ["O", "1a", 0.0399, 0.54, 0.8498], ["O", "1a", 0.1314, 0.1439, 0.1028], ["O", "1a", 0.3289, 0.6404, 0.0628], ["O", "1a", 0.6269, 0.0991, 0.579], ["O", "1a", 0.7003, 0.1456, 0.9484], ["O", "1a", 0.9086, 0.4306, 0.1343], ["N", "1a", 0.1168, 0.3971, 1.0001], ["N", "1a", 0.8914, 0.9618, 0.8335], ["N", "1a", 0.9448, 0.267, 0.9194]], "relaxed_in": "r²SCAN+rVV10", "before_relaxation": {"source": "a measured one from the Crystallography Open Database", "space_group": "P1", "cell": {"a": 9.005, "b": 9.225, "c": 9.483, "alpha": 109.88, "beta": 108.59, "gamma": 107.1}, "sites": [["C", "1a", 0, 0, 0], ["C", "1a", 0.0023, 0.1725, 0.5842], ["C", "1a", 0.0212, 0.1052, 0.6961], ["C", "1a", 0.1125, 0.1834, 0.5089], ["C", "1a", 0.1478, 0.5193, 0.9538], ["C", "1a", 0.1526, 0.0542, 0.7346], ["C", "1a", 0.2423, 0.131, 0.547], ["C", "1a", 0.2637, 0.067, 0.6606], ["C", "1a", 0.3401, 0.8899, 0.0287], ["C", "1a", 0.4042, 0.6708, 0.8487], ["C", "1a", 0.4126, 0.7616, 0.0192], ["C", "1a", 0.439, 0.5178, 0.4402], ["C", "1a", 0.473, 0.6828, 0.4606], ["C", "1a", 0.5639, 0.4937, 0.5479], ["C", "1a", 0.5982, 0.849, 0.1625], ["C", "1a", 0.6237, 0.4146, 0.1059], ["C", "1a", 0.6306, 0.8203, 0.5943], ["C", "1a", 0.7038, 0.003, 0.6371], ["C", "1a", 0.7222, 0.6302, 0.683], ["C", "1a", 0.7503, 0.7961, 0.7085], ["C", "1a", 0.8088, 0.4534, 0.2177], ["C", "1a", 0.8137, 0.3513, 0.3131], ["C", "1a", 0.8357, 0.2607, 0.9867], ["C", "1a", 0.8993, 0.0888, 0.7776], ["C", "1a", 0.921, 0.6454, 0.3387], ["C", "1a", 0.9535, 0.8678, 0.0585], ["H", "1a", 0.0013, 0.7873, 0.0237], ["H", "1a", 0.0033, 0.9264, 0.1822], ["H", "1a", 0.0427, 0.6683, 0.4007], ["H", "1a", 0.0982, 0.2272, 0.4307], ["H", "1a", 0.1671, 0.01, 0.8124], ["H", "1a", 0.1954, 0.3826, 0.0643], ["H", "1a", 0.2233, 0.8345, 0.9317], ["H", "1a", 0.2824, 0.6128, 0.7596], ["H", "1a", 0.3168, 0.1389, 0.4952], ["H", "1a", 0.3305, 0.4217, 0.3527], ["H", "1a", 0.3313, 0.9318, 0.1341], ["H", "1a", 0.3535, 0.0321, 0.688], ["H", "1a", 0.3909, 0.7009, 0.3852], ["H", "1a", 0.4184, 0.9877, 0.0267], ["H", "1a", 0.4473, 0.5848, 0.8475], ["H", "1a", 0.4773, 0.7556, 0.8285], ["H", "1a", 0.5405, 0.3794, 0.5287], ["H", "1a", 0.5502, 0.2892, 0.0397], ["H", "1a", 0.5753, 0.4668, 0.1768], ["H", "1a", 0.5982, 0.9028, 0.2712], ["H", "1a", 0.6257, 0.4628, 0.0288], ["H", "1a", 0.6416, 0.7629, 0.1602], ["H", "1a", 0.6746, 0.9377, 0.1486], ["H", "1a", 0.7433, 0.2276, 0.2325], ["H", "1a", 0.7653, 0.3848, 0.3907], ["H", "1a", 0.8071, 0.6112, 0.7545], ["H", "1a", 0.8255, 0.8038, 0.007], ["H", "1a", 0.8764, 0.6828, 0.4192], ["H", "1a", 0.9148, 0.2108, 0.5592], ["H", "1a", 0.9163, 0.7091, 0.2745], ["H", "1a", 0.9355, 0.3758, 0.3777], ["O", "1a", 0.043, 0.5348, 0.85], ["O", "1a", 0.1253, 0.1432, 0.0966], ["O", "1a", 0.3194, 0.6291, 0.0558], ["O", "1a", 0.638, 0.0769, 0.5756], ["O", "1a", 0.7028, 0.1342, 0.9372], ["O", "1a", 0.9011, 0.4179, 0.1149], ["N", "1a", 0.1107, 0.3859, 0.9889], ["N", "1a", 0.8969, 0.9564, 0.8356], ["N", "1a", 0.9416, 0.2556, 0.9075]]}}, "measured": ["Measured at 100 K: a = 9.005 Å, b = 9.225 Å, c = 9.483 Å, α = 109.88°, β = 108.59° and γ = 107.10° (Guo et al., Organic Chemistry Frontiers, 2017; COD 1553750). The relaxed volume is 5.6% smaller. In the measured cell, the relaxed fractional coordinates put the farthest atom 0.49 Å from its measured place."], "notes_on_the_results": {"notes": ["DFT reaches this structure both by itself and after a learned potential has taken the relaxation's first steps. No distortion of lower symmetry was looked for, except any that an order of spins or orbitals brings, so the crystal may be unstable against one.", "The crystal's relaxation moved far from the starting structure.", "Its volume ends 6% smaller than in the measured structure from which it began. The calculation leaves out thermal and zero-point expansion.", "The strongest bonds, judged by their lengths, form separate C₂₆H₃₁O₆N₃ groups, and the shortest contact between those is H–H at 2.11 Å. Between atoms other than H it is C–O at 3.27 Å.", "No moments survive from a start with parallel spins.", "The band gap is indirect, from the zone-boundary point k = (0.5, 0, −0.5) to the zone-boundary point k = (0.5, 0.5, −0.5). The least direct gap lies at a point near k = (−0.53, 0.41, 0.37). Here k is in the reciprocal axes of the conventional cell."]}, "run_times": {"relaxation_and_ground_state": ["The learned potential PET-MAD, first guess at the structure, which DFT may not use (66 atoms): 73 s on 4 vCPUs (AMD EPYC).", "r²SCAN+rVV10 single point, 2 runs (66 atoms, spin-polarised): 19 s (18 k-points) and 38 s (3×3×3 k-mesh) on 16 vCPUs (AMD EPYC).", "r²SCAN+rVV10 relaxation, 3 runs (66 atoms): from 34 s (18 k-points, 11 steps) to 48 s (80 k-points, 2 steps) on 16 vCPUs (AMD EPYC), summing to 2.0 min.", "r²SCAN+rVV10 single point with band energies, 3 runs (66 atoms, 3×3×3 k-mesh): from 28 s (bands at 30 k-points) to 49 s (bands at 98 k-points) on 16 vCPUs (AMD EPYC), summing to 2.0 min.", "Together these used 84 vCPU-minutes."]}}